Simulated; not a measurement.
{"formula": "HoAu", "space_group": "Pm-3m", "property": "surface energy and work function", "of": {"face": "(1 1 1)", "termination": "half a plane of Au, with Ho at 1.02 Å beneath it as cut"}, "method": {"name": "r²SCAN on a slab", "program": "our DFT code", "known_error": "In our r²SCAN tests, work functions were 0.2 eV too low on average and up to 0.7 (37 faces of 16 crystals), and five elements' mean surface energies within 21% of measurement; compounds' are untested."}, "notes": ["The surface stress is rough: in our test on one face of a metal, it went from 0.8 to 1.9 N/m with the mesh and the thickness.", "The cut leaves half of one plane on each side, and a face that ends in a whole plane can have very different values.", "The cut breaks 27.4 Ho–Au (3.08 Å), 13.7 Au–Au (3.55 Å) and 13.7 Ho–Ho (3.55 Å) bonds per nm², for the two new faces together.", "The slab is bare and stoichiometric. A learned potential (PET-OMat) chose its cut and starting positions, from which r²SCAN relaxed it. A reconstruction may have been missed, and no other thickness was tried.", "The values leave out spin–orbit coupling.", "The remaining notes are on the crystal's structure and ground state.", "A real form can lie above another if it is made at high pressure or temperature. DFT can also misrank two forms, as r²SCAN puts rutile above anatase, and hcp Co above bcc.", "Ho is calculated as trivalent, with its 4f electrons held in the core, so their moment and levels are left out. Its PAW file is pslibrary's, regenerated with an added f projector that was set by agreement with VASP.", "The ground state's values with spin–orbit coupling are our DFT code's without it, plus the changes that VASP finds in r²SCAN, since our DFT code can't add it with our PAW files that hold 4f electrons in the core."], "values": {"surface_energy_J_per_m2": 1.2, "work_function_eV": 3.08, "tensile_surface_stress_averaged_over_directions_N_per_m": 1.6, "outer_atoms_move_out_from_slab_middle_A": {"Au": -0.4}}, "structure": {"cell": {"a": 3.553}, "sites": [["Ho", "1a", 0, 0, 0], ["Au", "1b", 0.5, 0.5, 0.5]], "relaxed_in": "r²SCAN", "starting_structure": "a measured one from the Crystallography Open Database", "slab": {"atoms": 32, "thickness_A": 16.4, "surface_cell": {"a": 5.02, "b": 8.7, "gamma": 90.0}}}, "ground_state": {"method": "r²SCAN", "program": "our DFT code", "energy_above_hull_meV_per_atom": 36, "magnetic_order_without_4f_moments": "none"}, "notes_on_the_results": {"notes": ["Another cut of this face gives 1.2 J/m², as the mean of its two sides.", "The remaining notes are on the crystal's structure and ground state.", "The crystal lies 36 meV per atom above another structure of this formula, one from the Materials Project in space group Cmcm."]}, "run_times": {"this_property": ["The learned potential PET-OMat, first guess at the structure, which DFT may not use (2 atoms): 10 s on 4 vCPUs (AMD EPYC).", "The learned potential PET-OMat, screening and relaxations of candidate slabs, 3 runs (at most 112 atoms): from 21 s (1 face) to 50 s (7 faces) on 16 vCPUs, summing to 95 s.", "Our DFT code, r²SCAN relaxation in a fixed cell, 4 runs (cell with vacuum): from 12 s (16 atoms, 64 k-points, 4 steps) to 39 s (32 atoms, 40 k-points, 5 steps) on 16 vCPUs, summing to 86 s.", "Our DFT code, r²SCAN relaxation in a fixed cell (8 atoms, 121 k-points, cell with vacuum, 4 steps): 71 s on 4 vCPUs (Intel Xeon).", "Our DFT code, r²SCAN single point, 4 runs (cell with vacuum): from 10 s (16 atoms, 121 k-points) to 1.8 min (32 atoms, 77 k-points) on 16 vCPUs, summing to 3.1 min.", "Our DFT code, r²SCAN single point, 6 runs: from 34 s (4 atoms, 2,299 k-points) to 3.3 min (4 atoms, 2,464 k-points) on 4 vCPUs (Intel Xeon), summing to 8.7 min.", "Together these used 2.3 vCPU-hours.", "These runs were for 5 cuts of its faces together."]}}